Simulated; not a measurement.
{"formula": "Li2CdSn", "space_group": "F-43m", "property": "Seebeck coefficient against doping and temperature", "of": {"carriers": "holes"}, "method": {"name": "Boltzmann equation at a constant relaxation time, on r²SCAN's bands with spin–orbit coupling", "program": "The DFT code and BoltzTraP2 26.3.1", "known_error": "In our tests on six undoped semimetals at 300 K, it had the wrong sign in four, and missed the measured coefficients by 9 to 177 μV/K. In later tests with the DFT code on ScAs and WSi₂, whose bands overlap by over 1 eV, it had the right signs, and missed their small coefficients by up to 7 μV/K. Our only test on a doped crystal whose bands overlap by over 0.1 eV in r²SCAN was Cu₃SbSe₄, which is really a semiconductor, and there it missed measured coefficients by up to 340 μV/K."}, "notes": ["BoltzTraP2 interpolated the bands from 606 k-points that symmetry leaves distinct, and misses further points near the edges by about 1 meV.", "Each mass is that of one parabolic band with as many holes and the same conductivity or Seebeck coefficient. Those are of the holes alone, and count the undoped crystal's own among them.", "While one sign of carrier conducts, the coefficient depends on how the relaxation time changes with energy, and not on its length. The second set of values has scattering in proportion to the density of states, which in doped crystals missed measurements by more, nearly always falling short, and sometimes had the wrong sign. Among undoped semimetals it had the measured sign in CoSi, NbP, NbAs, TaAs and ScAs, but on r²SCAN's bands not in Fe₂VAl.", "Doping only moves the Fermi level in the static crystal's bands, which is crude at 10²¹ per cm³. Phonon drag and polarons are left out, and whether the crystal can be so doped or so heated isn't calculated."], "caution": "Some of these results are doubtful; see the notes after them.", "structure": {"cell": {"a": 6.768}, "sites": [["Li", "4a", 0, 0, 0], ["Li", "4c", 0.25, 0.25, 0.25], ["Cd", "4b", 0.5, 0.5, 0.5], ["Sn", "4d", 0.75, 0.75, 0.75]], "relaxed_in": "r²SCAN", "starting_structure": "a calculated one from the Materials Cloud three-dimensional crystals database, as copied in the data set Massive Atomic Diversity"}, "values": {"net_doping_per_cm3": [1e+18, 1e+19, 1e+20, 1e+21], "seebeck_coefficient_microvolt_per_K": {"300 K": [23, 26, 48, 18], "600 K": [34, 37, 64, 37], "900 K": [27, 30, 58, 54]}, "seebeck_coefficient_with_scattering_by_density_of_states_microvolt_per_K": {"300 K": [65, 67, 62, 6], "600 K": [84, 84, 74, 12], "900 K": [85, 84, 78, 19]}, "conductivity_over_relaxation_time_1e18_per_ohm_m_s": {"300 K": [17, 18, 23, 130], "600 K": [24, 24, 29, 130], "900 K": [34, 34, 38, 130]}, "undoped_seebeck_coefficient_microvolt_per_K": {"300 K": 23, "600 K": 33, "900 K": 27}, "undoped_seebeck_coefficient_with_scattering_by_density_of_states_microvolt_per_K": {"300 K": 65, "600 K": 84, "900 K": 85}, "undoped_conductivity_over_relaxation_time_1e18_per_ohm_m_s": {"300 K": 17, "600 K": 24, "900 K": 34}, "undoped_carriers_of_each_sign_per_cm3": {"300 K": 6.6e+19, "600 K": 9.6e+19, "900 K": 1.4e+20}, "fermi_level_below_the_valence_band_top_eV": {"300 K": [0.18, 0.19, 0.23, 0.64], "600 K": [0.2, 0.2, 0.24, 0.63], "900 K": [0.22, 0.22, 0.26, 0.63]}, "conductivity_mass_in_electron_masses": {"300 K": [0.15, 0.15, 0.15, 0.22], "600 K": [0.15, 0.15, 0.16, 0.22], "900 K": [0.17, 0.17, 0.17, 0.22]}, "seebeck_mass_in_electron_masses": {"300 K": [0.48, 0.49, 0.53, 0.61], "600 K": [0.51, 0.51, 0.53, 0.61], "900 K": [0.53, 0.53, 0.54, 0.62]}, "highest_power_factor_over_relaxation_time_1e10_W_per_m_K2_s": {"300 K": 7.3, "600 K": 22, "900 K": 40}, "doping_at_that_power_factor_per_cm3": {"300 K": 2e+20, "600 K": 3e+20, "900 K": 6e+20}, "seebeck_coefficient_at_that_power_factor_microvolt_per_K": {"300 K": 46, "600 K": 64, "900 K": 69}, "overlap_of_these_bands_eV": 0.24}, "ground_state": {"method": "r²SCAN", "program": "dft", "energy_above_hull_meV_per_atom": 0, "magnetic_order": "none"}, "notes_on_the_results": {"notes": ["The undoped crystal's own electrons and holes change the coefficient by 10 μV/K or more up to 10²⁰ per cm³ at 300 K, up to 10²⁰ at 600 K and up to 10²⁰ at 900 K, and the second set's often at heavier doping and lower temperature too. Those values hang on the overlap, and on giving electrons and holes the same relaxation time. r²SCAN can close a real gap. HSE06 gives these bands no gap.", "The bands have an overlap of 0.24 eV, against an overlap of 0.09 eV without spin–orbit coupling. A narrow gap or an overlap can change much with the method, and these results with it.", "Within 0.3 eV of their top, the valence bands have maxima at Γ (one valley, shared by 2 bands).", "If the real crystal has a gap, even HSE06 may leave it too narrow or closed, since the structure was relaxed without one, which can move the bonds that set it.", "The undoped values hang on the overlap, and the coefficient above all on the assumption that electrons and holes have the same relaxation time.", "The highest power factor is sought among the dopings of 10¹⁷ to 10²¹ per cm³ that give the coefficient the carriers' own sign, and leave the Fermi level within 0.5 eV of the overlap. At 300, 600 and 900 K its coefficient is under 100 μV/K in size, so the carriers' own conduction of heat would leave a poor thermoelectric.", "The remaining notes are on the crystal's structure and ground state.", "Learned potentials relaxed some other structures of this formula and put them higher, and DFT didn't calculate them, so one may still be lower.", "The ground state's bands, in r²SCAN, touch or overlap only slightly, and that functional can close a real gap."]}, "run_times": {"this_property": ["r²SCAN+SOC single point with band energies (4 atoms, 9×9×9 k-mesh, bands at 29 k-points): 12 s on 4 vCPUs (AMD EPYC).", "r²SCAN+SOC single point with band energies, 3 runs (4 atoms, 9×9×9 k-mesh): from 10 s (bands at 132 k-points) to 14 s (bands at 237 k-points) on 16 vCPUs (AMD EPYC), summing to 34 s.", "BoltzTraP2, band interpolation and Boltzmann transport (4 atoms, 12 bands, 606 irreducible k-points): 33 s on 4 vCPUs (AMD EPYC).", "BoltzTraP2, band interpolation and search for valleys (4 atoms, 12 bands, 606 irreducible k-points): 35 s on 4 vCPUs (AMD EPYC).", "Together these used 14 vCPU-minutes."]}}